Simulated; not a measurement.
{"formula": "Zr3B4", "space_group": "Immm", "property": "electric field gradients and quadrupole couplings", "method": {"name": "r²SCAN", "program": "dft", "known_error": "In our tests on 74 crystals, none a known magnet or with a U, 83 quadrupole couplings lay typically 10% from the measured ones, but small ones can be far off, and in four salts with nearly degenerate d orbitals Fe's Mössbauer splittings were mostly 1.6 to 3 times too large."}, "notes": ["The gradients are for atoms at rest. Vzz is the tensor's principal value of largest size. A coupling is the size of eQVzz/h, for the isotope's tabulated quadrupole moment Q (Stone, IAEA, INDC(NDS)-0833, 2021). A site's number counts its element's sites in the structure's order.", "The gradients are those of the magnetic state, whose order, uneven filling of the orbitals or slight distortion can give a site a gradient or an asymmetry that the structure's symmetry forbids. Where it makes a site's atoms differ, the largest is given. An NQR line leaves out the hyperfine field of that order, which would split it."], "caution": "Some of these results are doubtful; see the notes after them.", "structure": {"cell": {"a": 3.211, "b": 3.551, "c": 14.894}, "sites": [["Zr", "2a", 0, 0, 0], ["Zr", "4j", 0.5, 0, 0.1826], ["B", "4i", 0, 0, 0.4377], ["B", "4j", 0.5, 0, 0.3747]], "relaxed_in": "r²SCAN", "starting_structure": "a calculated one from the Alexandria database"}, "values": {"sites": {"Zr1": {"Vzz_1e21_V_per_m2": 3.61, "asymmetry": 0.09, "isotope": "91Zr", "quadrupole_coupling_size_MHz": 15.4, "highest_NQR_line_MHz": 4.6}, "Zr2": {"Vzz_1e21_V_per_m2": -4.31, "asymmetry": 0.19, "isotope": "91Zr", "quadrupole_coupling_size_MHz": 18.3, "highest_NQR_line_MHz": 5.46}, "B1": {"Vzz_1e21_V_per_m2": 0.02}, "B2": {"Vzz_1e21_V_per_m2": -0.12, "asymmetry": 0.99, "isotope": "11B", "quadrupole_coupling_size_MHz": 0.12, "highest_NQR_line_MHz": 0.069}}}, "ground_state": {"method": "r²SCAN", "program": "dft", "energy_above_hull_meV_per_atom": 38, "magnetic_order": "ferromagnetic", "kind_of_order_is_decided_in_this_method": false}, "notes_on_the_results": {"notes": ["By Löwdin's projections, B1's p orbital along the axis of Vzz holds 0.92 electrons, and the two across it 0.84 each on average; B2's p orbital along the axis of Vzz holds 0.92 electrons, and the two across it 0.87 each on average. These counts move charge from anions to cations, so they compare only between sites with like neighbours, and to about 0.03 electron. In our tests an imbalance of under 0.2 electron followed the gradient poorly.", "At Zr1 and Zr2, a coarser mesh of k-points may change the gradient by up to a quarter, or by 0.04 × 10²¹ V/m² where it is small.", "At B1 the asymmetry comes out as 0.95, with Vzz along b, and 11B's coupling and highest NQR line as 0.015 and 0.009 MHz. Only Vzz is given as a value, and it shows only that the gradient is near zero, since in a metal so small a one may be mostly the k-mesh's noise.", "Where the asymmetry is near 1, Vzz's sign and axis say little.", "The remaining notes are on the crystal's structure and ground state.", "The magnetic order is undecided, since the lowest states are too close to rank with confidence. DFT often gives a metal weak moments that the real one lacks, so this one's may not be real."]}, "run_times": {"this_property": ["r²SCAN single point with electric field gradients, 2 runs (7 atoms, spin-polarised): 19 s (2,352 k-points) and 40 s (5,120 k-points) on 16 vCPUs (AMD EPYC).", "r²SCAN single point (7 atoms, 1,125 k-points, spin-polarised): 21 s on 16 vCPUs (AMD EPYC).", "Together these used 21 vCPU-minutes."]}}